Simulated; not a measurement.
{"formula": "V4CAs2N", "space_group": "P-3m1", "property": "Bader charges", "method": {"name": "r²SCAN, with Bader's analysis of the density", "program": "our DFT code", "known_error": "In our tests on over 100 crystals, our DFT code's and VASP's mean charges of an element differed by 0.01 e in the median, and by about 0.3 e at most, in perchlorates, where our DFT code's match a calculation with all the electrons."}, "notes": ["A Bader charge is not an oxidation state: in a salt it's usually smaller, and in an alloy it also counts how the atoms share the space.", "Our own script averages the atoms' charges, and gives any maximum of the density on a bond between two like atoms of a non-metal or metalloid to those atoms.", "Electrons between the atoms, as in an electride, count as an atom's unless the density has a maximum there.", "The remaining notes are on the crystal's structure and ground state.", "r²SCAN can give a metal moments that are too large, or that the real one lacks, and can choose the wrong order."], "values": {"mean_charges_e": {"V": 1.35, "C": -1.78, "As": -0.95, "N": -1.74}, "mean_basin_volumes_Å3": {"V": 8.8, "C": 11.3, "As": 19.0, "N": 10.4}}, "structure": {"cell": {"a": 3.097, "c": 11.405}, "sites": [["V", "2d", "1/3", "2/3", 0.0908], ["V", "2d", "1/3", "2/3", 0.4122], ["C", "1a", 0, 0, 0], ["As", "2d", "1/3", "2/3", 0.7503], ["N", "1b", 0, 0, 0.5]], "relaxed_in": "r²SCAN", "starting_structure": "a calculated one from the Open Quantum Materials Database"}, "ground_state": {"method": "r²SCAN", "program": "our DFT code", "energy_above_hull_meV_per_atom": 87, "magnetic_order": "antiferromagnetic"}, "run_times": {"this_property": ["Our DFT code, r²SCAN single point with Bader charges (8 atoms, 1,152 k-points, spin-polarised): 57 s on 16 vCPUs (AMD EPYC)."]}}